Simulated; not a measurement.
{"formula": "PtH14C10O4", "space_group": "P-1", "property": "relaxed structure and formation energy", "method": {"name": "r²SCAN+rVV10", "program": "dft", "known_error": "On molecular and organic crystals with hydrogen in our tests, none with a Hubbard U, it put 14 formation energies 0.1 eV per atom below their measured enthalpies, and made volumes 5% too small, on average. Its competing phases and elements may have used any of our builds. Put on one zero, their energies agreed within 0.13 meV per atom in nine of ten, but about one magnetic run in fifty ended in another state."}, "notes": ["The values with spin–orbit coupling rest on a further run, with no atom moved. All the others leave it out.", "The hull is built from a list of measured and predicted phases of these elements, in the same method. Most of those were relaxed by a learned potential and then loosely by DFT, which in a few left the potential's cell as it was.", "In our tests the cohesive energies of 22 transition metals missed by 0.4 eV per atom on average, and a compound carries its elements' errors in proportion.", "The formation energy leaves out zero-point energy, which matters with so much hydrogen.", "The cohesive energy is relative to free atoms, and not to free molecules.", "An organic compound can lie far above the hull and still keep, since its bonds change only over high barriers.", "A label such as H1 counts that element's sites, in the structure's order.", "The formation energy is relative to fcc Pt, H₂ molecules, graphite and O₂ molecules.", "Our list of phases has no other structure of this formula, so none was compared.", "In a crystal of molecules, the gap in r²SCAN+rVV10 was typically 35 to 45% narrower than by G₀W₀ in our tests.", "With spin–orbit coupling a gap in r²SCAN+rVV10 is usually too narrow, so it needn't be nearer the real one than the gap without."], "structure": {"cell": {"a": 5.68, "b": 6.811, "c": 7.897, "alpha": 80.48, "beta": 70.44, "gamma": 64.95}, "sites": [["Pt", "1a", 0, 0, 0], ["H", "2i", 0.117, 0.1274, 0.4933], ["H", "2i", 0.1615, 0.3722, 0.4049], ["H", "2i", 0.3525, 0.5733, 0.7752], ["H", "2i", 0.3837, 0.3881, 0.0727], ["H", "2i", 0.3665, 0.6739, 0.2958], ["H", "2i", 0.4446, 0.1226, 0.3705], ["H", "2i", 0.3572, 0.4178, 0.6124], ["C", "2i", 0.1898, 0.1781, 0.2073], ["C", "2i", 0.228, 0.201, 0.3806], ["C", "2i", 0.2799, 0.2862, 0.88], ["C", "2i", 0.2878, 0.2889, 0.0543], ["C", "2i", 0.4123, 0.4096, 0.7335], ["O", "2i", 0.0684, 0.0534, 0.2154], ["O", "2i", 0.1733, 0.1829, 0.829]], "relaxed_in": "r²SCAN+rVV10", "before_relaxation": {"source": "a measured one from the Crystallography Open Database", "space_group": "P-1", "cell": {"a": 5.724, "b": 7.075, "c": 7.942, "alpha": 81, "beta": 70.01, "gamma": 66.23}, "sites": [["Pt", "1a", 0, 0, 0], ["H", "2i", 0.0773, 0.1656, 0.4815], ["H", "2i", 0.1934, 0.3418, 0.394], ["H", "2i", 0.3305, 0.5389, 0.7552], ["H", "2i", 0.3793, 0.3589, 0.0726], ["H", "2i", 0.3892, 0.6516, 0.2667], ["H", "2i", 0.3931, 0.1049, 0.3875], ["H", "2i", 0.4226, 0.3589, 0.6196], ["C", "2i", 0.1835, 0.1778, 0.2068], ["C", "2i", 0.2145, 0.1994, 0.3828], ["C", "2i", 0.2871, 0.2745, 0.8826], ["C", "2i", 0.2913, 0.2778, 0.0561], ["C", "2i", 0.4247, 0.3902, 0.7348], ["O", "2i", 0.0577, 0.0591, 0.2152], ["O", "2i", 0.1802, 0.1735, 0.8313]]}}, "values": {"formation_energy_eV_per_atom": -0.319, "energy_above_hull_meV_per_atom": 189, "cohesive_energy_eV_per_atom": 4.71, "band_gap_eV": 2.56, "gap_is_direct": false, "least_direct_gap_eV": 2.67, "density_g_per_cm3": 2.51, "volume_Å3_per_atom": 8.99, "magnetic_order": "none", "formation_energy_with_spin_orbit_eV_per_atom": -0.317, "band_gap_with_spin_orbit_eV": 2.45, "least_direct_gap_with_spin_orbit_eV": 2.56, "dimensions_of_bonding": 0, "is_polar": false, "nearest_neighbours_Å": {"H–C": 1.08, "C–O": 1.28, "Pt–O": 1.98}, "neighbours": {"Pt": "4 O (2 at 1.98 and 2 at 1.99 Å) [PtO₄ square, angles 83 to 97°]", "H1, H2, H3, H4, H5, H6 and H7": "1 C at 1.08 to 1.10 Å", "C1 and C3": "1 O at 1.28 Å and 2 C at 1.39 to 1.50 Å", "C2 and C5": "3 H at 1.09 to 1.10 Å and 1 C at 1.50 Å", "C4": "1 H at 1.08 Å and 2 C at 1.39 and 1.40 Å (C–C–C 128°)", "O1 and O2": "1 C at 1.28 Å and 1 Pt at 1.98 to 1.99 Å (C–O–Pt 121 to 122°)"}, "lowest_mixture_of_other_formulas": [{"formula": "H2O", "space_group": "R-3", "share_of_atoms": 0.414, "formation_energy_eV_per_atom": -1.067, "structure_is_from": "the Materials Project"}, {"formula": "C", "share_of_atoms": 0.293}, {"formula": "CH4", "space_group": "I-43m", "share_of_atoms": 0.259, "formation_energy_eV_per_atom": -0.258, "structure_is_from": "the Materials Project"}, {"formula": "Pt", "share_of_atoms": 0.035}], "energy_above_that_mixture_meV_per_atom": 189}, "measured": ["Measured at 200 K: a = 5.724 Å, b = 7.075 Å, c = 7.942 Å, α = 81.00°, β = 70.01° and γ = 66.23° (Zeitschrift für Kristallographie - New Crystal Structures 226, 329, 2011; COD 8103158). The relaxed volume is 5.7% smaller. In the measured cell, the relaxed fractional coordinates put every atom but H within 0.13 Å of its measured place, and every H within 0.45 Å. A measured place of H is often rough, above all where it was found with X-rays, which hardly see H and put it too near the atom that it is bonded to.", "Measured: formation enthalpy -686.9 kJ/mol, or -0.2455 eV/atom (298.15 K, solution reaction calorimetry).", "Measured: formation enthalpy -686.9 kJ/mol (298.15 K, solution reaction calorimetry).", "Measured: volume 9.54 Å³/atom (200 K, diffraction)."], "notes_on_the_results": {"notes": ["DFT reaches this structure both by itself and after a learned potential has taken the relaxation's first steps. No distortion of lower symmetry was looked for, except any that an order of spins or orbitals brings, so the crystal may be unstable against one.", "Its volume ends 6% smaller than in the measured structure from which it began. The calculation leaves out thermal and zero-point expansion.", "The strongest bonds, judged by their lengths, form separate PtH₁₄C₁₀O₄ groups, and the shortest contact between those is H–H at 2.23 Å. Between atoms other than H it is C–C at 3.24 Å.", "No moments survive from a start with parallel spins.", "The band gap is indirect, from the zone-boundary point k = (0.5, 0.5, 0) to a point near k = (0.2, 0.29, 0.34). The least direct gap lies at a point near k = (0.42, 0.34, 0.41). Here k is in the reciprocal axes of the conventional cell."]}, "run_times": {"relaxation_and_ground_state": ["The learned potential PET-MAD, first guess at the structure, which DFT may not use (29 atoms): 32 s on 4 vCPUs (AMD EPYC).", "r²SCAN+rVV10 single point, 2 runs (29 atoms, spin-polarised): 9 s (36 k-points) and 9 s (40 k-points) on 16 vCPUs (AMD EPYC).", "r²SCAN+rVV10 single point (29 atoms, 24 k-points): 12 s on 4 vCPUs (AMD EPYC).", "r²SCAN+rVV10 relaxation, 5 runs (29 atoms): from 7 s (48 k-points, 2 steps) to 28 s (36 k-points, 18 steps) on 16 vCPUs (AMD EPYC), summing to 78 s.", "r²SCAN+rVV10 single point with band energies, 4 runs (29 atoms, 48 k-points): from 6 s (bands at 15 k-points) to 10 s (bands at 156 k-points) on 16 vCPUs (AMD EPYC), summing to 31 s.", "r²SCAN+rVV10+SOC single point with band energies, 2 runs (29 atoms, 24 k-points): 10 s (bands at 16 k-points) and 11 s (with a search for the band edges over many further k-points) on 16 vCPUs (AMD EPYC).", "Together these used 42 vCPU-minutes."]}}